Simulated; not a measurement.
{"series": "Wet etching of SiF₃–CH₂CH₂SiH₃, with 3 further water molecules", "what_changes": "the etchant", "about": "These values are gathered from the members' own records, and the series may have further members that aren't given here. A pair of members is compared in the methods that have both. The methods disagree on it if two put it in opposite orders, each by more than any stated margin, and it's otherwise too close to tell if one is within that margin. Signs are counted likewise. A percentage is null where the mean size is within the margin. Agreement between methods doesn't show that they're right.", "quantities": [{"quantity": "the free-energy barrier at 25 °C, in kJ/mol, as the largest rise from the separate reactants, their complex or an intermediate", "methods_and_checks": ["Each cluster is a free molecule, whose name gives the bond that breaks after a dash, or as atoms 1 and 2 of its SMILES, and one step's rate isn't a film's etch rate. The functionals' values are def2-TZVPD single points by PySCF 2.15.1, in SMD water unless another continuum is named, on B3LYP-D4's structures, which a learned potential proposed, and with B3LYP-D4's vibrations. Any CCSD(T) is Psi4 1.11's DLPNO, with MP2's correction to the basis limit and ωB97M-V's solvation. The separate reactants are the cluster alone, and the etchant with its waters, each at 1 mol/L but for water, which is pure. Every method's barrier is along the path whose top is the lowest found by ωB97M-V, though it may start from a minimum beside that path, and every method's highest free energy is on that same path, which needn't be the lowest by the other methods. These calculations missed their check against measurements. ωB97M-V's barriers are 13 kJ/mol (17%) off on average for molecules in water, and order 49 of 53 clearly different pairs rightly, but its differences are about as far off as the measured ones are large. Against films' etch rates it's 27 kJ/mol (30%) off for Si, Ge and their compounds, and 44 (54%) too low for metals' oxides. It orders only 24 of 35 clear pairs of films rightly, and wrongly makes nitride faster than silica in dilute HF, and Ge slower than Si in H₂O₂.", {"for": ["OH⁻", "H₃O⁺ (hydrolysis)"], "about": "Water's own path also runs in such a bath, so a barrier above water's doesn't mean that this etchant slows the step."}, {"for": ["H₃O⁺ (hydrolysis)"], "about": "H₃O⁺ has to stay beside the bond, and one of its own few waters attacks, so its barrier is probably higher than in a bath. "}], "members": [{"member": "water", "note": "Associative.", "ωB97M-V": 148.3, "PBE0-D3(BJ)": 141.8, "r²SCAN-D4": 127.0, "LC-ωPBE-D3(BJ)": 143.9, "ωB97M-V in C-PCM": 155.0}, {"member": "OH⁻", "note": "Associative.", "ωB97M-V": 142.3, "PBE0-D3(BJ)": 138.0, "r²SCAN-D4": 125.0, "LC-ωPBE-D3(BJ)": 143.1, "CCSD(T)": 150.4, "ωB97M-V in C-PCM": 139.5}, {"member": "H₃O⁺ (hydrolysis)", "note": "Associative.", "PBE0-D3(BJ)": 175.3, "r²SCAN-D4": 161.1, "LC-ωPBE-D3(BJ)": 179.0, "ωB97M-V in C-PCM": 197.1}, {"member": "HF", "note": "Associative.", "ωB97M-V": 136.6, "PBE0-D3(BJ)": 133.9, "r²SCAN-D4": 118.7, "LC-ωPBE-D3(BJ)": 136.4, "CCSD(T)": 146.2, "ωB97M-V in C-PCM": 145.1}, {"member": "F⁻", "note": "Associative.", "ωB97M-V": 123.7, "PBE0-D3(BJ)": 123.0, "r²SCAN-D4": 106.2, "LC-ωPBE-D3(BJ)": 126.9, "CCSD(T)": 131.4, "ωB97M-V in C-PCM": 117.9}, {"member": "HF₂⁻", "note": "Associative.", "ωB97M-V": 114.6, "PBE0-D3(BJ)": 122.0, "r²SCAN-D4": 96.3, "LC-ωPBE-D3(BJ)": 125.9, "ωB97M-V in C-PCM": 116.1}]}, {"quantity": "the path's highest free energy above the separate reactants at 25 °C, in kJ/mol", "methods_and_checks": ["Each cluster is a free molecule, whose name gives the bond that breaks after a dash, or as atoms 1 and 2 of its SMILES, and one step's rate isn't a film's etch rate. The functionals' values are def2-TZVPD single points by PySCF 2.15.1, in SMD water unless another continuum is named, on B3LYP-D4's structures, which a learned potential proposed, and with B3LYP-D4's vibrations. Any CCSD(T) is Psi4 1.11's DLPNO, with MP2's correction to the basis limit and ωB97M-V's solvation. The separate reactants are the cluster alone, and the etchant with its waters, each at 1 mol/L but for water, which is pure. Every method's barrier is along the path whose top is the lowest found by ωB97M-V, though it may start from a minimum beside that path, and every method's highest free energy is on that same path, which needn't be the lowest by the other methods. These calculations missed their check against measurements. ωB97M-V's barriers are 13 kJ/mol (17%) off on average for molecules in water, and order 49 of 53 clearly different pairs rightly, but its differences are about as far off as the measured ones are large. Against films' etch rates it's 27 kJ/mol (30%) off for Si, Ge and their compounds, and 44 (54%) too low for metals' oxides. It orders only 24 of 35 clear pairs of films rightly, and wrongly makes nitride faster than silica in dilute HF, and Ge slower than Si in H₂O₂.", {"for": ["OH⁻", "H₃O⁺ (hydrolysis)"], "about": "Water's own path also runs in such a bath, so a barrier above water's doesn't mean that this etchant slows the step."}, {"for": ["H₃O⁺ (hydrolysis)"], "about": "H₃O⁺ has to stay beside the bond, and one of its own few waters attacks, so its barrier is probably higher than in a bath. "}], "members": [{"member": "water", "ωB97M-V": 148.3, "PBE0-D3(BJ)": 141.8, "r²SCAN-D4": 127.0, "LC-ωPBE-D3(BJ)": 143.9, "ωB97M-V in C-PCM": 155.0}, {"member": "OH⁻", "ωB97M-V": 90.2, "PBE0-D3(BJ)": 96.0, "r²SCAN-D4": 79.3, "LC-ωPBE-D3(BJ)": 95.7, "CCSD(T)": 103.0, "ωB97M-V in C-PCM": 83.4}, {"member": "H₃O⁺ (hydrolysis)", "PBE0-D3(BJ)": 175.3, "r²SCAN-D4": 161.1, "LC-ωPBE-D3(BJ)": 179.0, "ωB97M-V in C-PCM": 197.1}, {"member": "HF", "ωB97M-V": 136.6, "PBE0-D3(BJ)": 133.9, "r²SCAN-D4": 118.7, "LC-ωPBE-D3(BJ)": 136.4, "CCSD(T)": 146.2, "ωB97M-V in C-PCM": 145.1}, {"member": "F⁻", "ωB97M-V": 119.6, "PBE0-D3(BJ)": 123.0, "r²SCAN-D4": 103.5, "LC-ωPBE-D3(BJ)": 126.9, "CCSD(T)": 131.0, "ωB97M-V in C-PCM": 113.6}, {"member": "HF₂⁻", "ωB97M-V": 114.6, "PBE0-D3(BJ)": 122.0, "r²SCAN-D4": 96.3, "LC-ωPBE-D3(BJ)": 125.9, "ωB97M-V in C-PCM": 116.1}]}, {"quantity": "the free energy of the whole reaction with the neutral reagent, between separate molecules with no explicit water at 25 °C, in kJ/mol", "methods_and_checks": ["Each cluster is a free molecule, whose name gives the bond that breaks after a dash, or as atoms 1 and 2 of its SMILES, and one step's rate isn't a film's etch rate. The functionals' values are def2-TZVPD single points by PySCF 2.15.1, in SMD water unless another continuum is named, on B3LYP-D4's structures, which a learned potential proposed, and with B3LYP-D4's vibrations. Any CCSD(T) is Psi4 1.11's DLPNO, with MP2's correction to the basis limit and ωB97M-V's solvation. The separate reactants are the cluster alone, and the etchant with its waters, each at 1 mol/L but for water, which is pure.", "Against eight measured equilibria, ωB97M-V's net reactions are 28 kJ/mol (109%) too favourable for the four in which HF replaces a borate's OH, and 6 (47%) off on average for the rest.", {"for": ["HF"], "about": "Against the NBS tables (Wagman et al., J. Phys. Chem. Ref. Data 11, Suppl. 2, 1982), ωB97M-V in SMD hydrates a lone HF 14 kJ/mol (43%) too weakly, and a water 4 kJ/mol (16%) too strongly, which by itself makes the side with HF too high."}], "members": [{"member": "water", "ωB97M-V": -92.7, "PBE0-D3(BJ)": -87.3, "r²SCAN-D4": -98.2, "LC-ωPBE-D3(BJ)": -86.6, "CCSD(T)": -96.0, "ωB97M-V in C-PCM": -100.1}, {"member": "HF", "ωB97M-V": -104.4, "PBE0-D3(BJ)": -98.1, "r²SCAN-D4": -112.9, "LC-ωPBE-D3(BJ)": -96.1, "CCSD(T)": -110.4, "ωB97M-V in C-PCM": -109.4}], "agreement": {"margin": 4.0, "all methods": {"on_each_member's_sign": {"agree": 2, "disagree": 0}, "on_each_pair's_order": {"agree": 1, "disagree": 0}}, "PBE0-D3(BJ) against ωB97M-V": {"on_each_member's_sign": {"agree": 2, "disagree": 0}, "on_each_pair's_order": {"agree": 1, "disagree": 0}, "mean_difference": 5.85, "mean_absolute_difference_as_percent_of_the_mean_size": 5.9, "mean_absolute_difference_in_changes_between_members_as_percent_of_their_mean_size": 7.7}, "r²SCAN-D4 against ωB97M-V": {"on_each_member's_sign": {"agree": 2, "disagree": 0}, "on_each_pair's_order": {"agree": 1, "disagree": 0}, "mean_difference": -7.0, "mean_absolute_difference_as_percent_of_the_mean_size": 7.1, "mean_absolute_difference_in_changes_between_members_as_percent_of_their_mean_size": 25.6}, "LC-ωPBE-D3(BJ) against ωB97M-V": {"on_each_member's_sign": {"agree": 2, "disagree": 0}, "on_each_pair's_order": {"agree": 1, "disagree": 0}, "mean_difference": 7.2, "mean_absolute_difference_as_percent_of_the_mean_size": 7.3, "mean_absolute_difference_in_changes_between_members_as_percent_of_their_mean_size": 18.8}, "CCSD(T) against ωB97M-V": {"on_each_member's_sign": {"agree": 2, "disagree": 0}, "on_each_pair's_order": {"agree": 1, "disagree": 0}, "mean_difference": -4.65, "mean_absolute_difference_as_percent_of_the_mean_size": 4.7, "mean_absolute_difference_in_changes_between_members_as_percent_of_their_mean_size": 23.1}, "ωB97M-V in C-PCM against ωB97M-V": {"on_each_member's_sign": {"agree": 2, "disagree": 0}, "on_each_pair's_order": {"agree": 1, "disagree": 0}, "mean_difference": -6.2, "mean_absolute_difference_as_percent_of_the_mean_size": 6.3, "mean_absolute_difference_in_changes_between_members_as_percent_of_their_mean_size": 20.5}}}]}